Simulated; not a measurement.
{"material": "amorphous Al₀.₅Hf₀.₅O₁.₀₇N₀.₄₆ on GaN", "family": "amorphous insulators on GaN and silicon carbide", "design": {"channel": "GaN", "host": "Al", "guest": "Hf", "share": 0.5, "nitrogen": 0.3}, "what": "one cell of amorphous Al₀.₅Hf₀.₅O₁.₀₇N₀.₄₆", "formula": "Al22Hf22N20O47", "method": "Quenched from the melt with the learned potential PET-MAD, which also gave the vibrations, and relaxed with its cell in r²SCAN (our DFT code). The gap with vibrations is from one snapshot, so its difference from the gap at rest is noisy. A gap is at Γ. It passes over one filled level for every 20 anions, and up to as many empty ones that are spread over fewer than ten atoms. The optical permittivity is from r²SCAN in VASP.", "check_against_measurements": {"summary": "Barriers for holes were compared with 18 photoemission values from three groups, mostly of simple oxides on GaN. A change of insulator within one group's values was 0.63 eV off, against 1.03 eV for predicting no change, but among the metal oxides alone it was hardly better than predicting no change. Barriers for electrons failed the same check (1.6 eV off, no better than no change), and oxynitrides, the interface's own dipole and the other properties are unchecked.", "properties": {"barrier for holes": {"bar": "missed, with an error in a change of 0.63 eV, where 0.5 was allowed and predicting no change gives 1.03", "least_change_taken_as_resolved": "0.65 eV"}}, "failed": {"barrier for electrons": "an error in a change of 1.63 eV, against a bar of 0.50 and 1.60 for predicting no change"}}, "known_limit": "Against 12 measured cases on GaN and SiC, ten of this method's conduction edges were within about 0.8 eV, as often high as low. MgO's was about 3 eV too low, and that of an oxide of Al and Ti 1.5 eV too high. So a change in the barrier for electrons between insulators was no better than predicting none.", "caveats": ["By our own rule, a cell is partly crystallised if its cations' strongest Bragg peak is over half a perfect crystal's. Glassy ones have 0.15 to 0.4 of it, and some lie between.", "The hybrid's gaps of these glasses can miss those of real films by about 2 eV either way. Silica's is 9.9 eV against a measured 8.9 (Afanas'ev and Stesmans, 2000), and MgO's barriers on GaN are 2.3 eV for holes and 0.1 for electrons, against a measured 1.2 and 2.8 (Supardan and colleagues, 2019)."], "quench_ps": 13.8, "partly_crystallised": false, "density_g_cm3": 6.978, "optical_permittivity_zz": 4.307, "gap_ev": {"r2scan": 3.679, "hse06": 4.563, "dielectric_dependent_pbe0": 5.165, "dielectric_dependent_pbe0_with_vibrations": 4.804}, "cations": {"Al": {"anions_around": 4.273, "median_bond_angstrom": 1.827}, "Hf": {"anions_around": 6.227, "median_bond_angstrom": 2.14}}, "largest_force_left_ev_angstrom": 0.044, "structure_from_learned_potential": {"lattice_angstrom": [[11.003, 0.0, 0.0], [0.0, 11.003, 0.0], [0.0, 0.0, 11.003]], "sites_fractional": [["O", 0.8437, 0.754, 0.7002], ["O", 0.5554, 0.0184, 0.2508], ["O", 0.1181, 0.2712, 0.415], ["N", 0.5081, 0.2658, 0.1168], ["Al", 0.8994, 0.1014, 0.1013], ["Al", 0.8634, 0.7091, 0.1439], ["Al", 0.5275, 0.7416, 0.4878], ["Hf", 0.1165, 0.4129, 0.699], ["N", 0.224, 0.2803, 0.1148], ["O", 0.4262, 0.8556, 0.5755], ["N", 0.7096, 0.2426, 0.8873], ["Hf", 0.6744, 0.3474, 0.5581], ["Hf", 0.9425, 0.5424, 0.4014], ["O", 0.3164, 0.057, 0.1393], ["O", 0.1921, 0.3338, 0.8479], ["Hf", 0.8458, 0.9107, 0.8162], ["Al", 0.0108, 0.0431, 0.3462], ["O", 0.4966, 0.6297, 0.84], ["O", 0.7822, 0.446, 0.4393], ["Al", 0.5723, 0.244, 0.7819], ["O", 0.9488, 0.3834, 0.2618], ["Al", 0.4569, 0.4663, 0.8309], ["O", 0.0616, 0.2369, 0.6686], ["Al", 0.5085, 0.3394, 0.356], ["O", 0.3378, 0.4962, 0.9638], ["N", 0.3553, 0.2717, 0.3305], ["Al", 0.9545, 0.3638, 0.0974], ["O", 0.3819, 0.8426, 0.0931], ["O", 0.2526, 0.484, 0.4423], ["N", 0.0871, 0.6208, 0.297], ["O", 0.0097, 0.4329, 0.5406], ["O", 0.2774, 0.3194, 0.6128], ["N", 0.8229, 0.2475, 0.623], ["Al", 0.3672, 0.2063, 0.1736], ["O", 0.9949, 0.8063, 0.154], ["O", 0.6036, 0.4081, 0.7232], ["N", 0.6951, 0.82, 0.8803], ["O", 0.9198, 0.1431, 0.439], ["O", 0.7957, 0.4067, 0.0786], ["Hf", 0.8923, 0.2325, 0.8001], ["Hf", 0.4085, 0.9242, 0.2639], ["Hf", 0.6377, 0.157, 0.0474], ["O", 0.4283, 0.3066, 0.8249], ["Hf", 0.3696, 0.694, 0.9906], ["O", 0.3394, 0.5212, 0.7118], ["O", 0.8112, 0.9942, 0.0064], ["O", 0.0647, 0.5886, 0.7792], ["N", 0.7642, 0.1663, 0.1871], ["Hf", 0.8198, 0.8358, 0.5007], ["N", 0.0395, 0.0667, 0.1823], ["Hf", 0.6187, 0.662, 0.2514], ["Al", 0.9573, 0.5369, 0.9012], ["Hf", 0.2932, 0.1924, 0.7804], ["O", 0.9642, 0.3956, 0.8144], ["N", 0.2095, 0.067, 0.9123], ["O", 0.582, 0.715, 0.6425], ["O", 0.9504, 0.6828, 0.5191], ["Hf", 0.2959, 0.6436, 0.3576], ["Al", 0.2066, 0.395, 0.9926], ["O", 0.2196, 0.8217, 0.352], ["Hf", 0.202, 0.3765, 0.2907], ["Al", 0.0981, 0.9859, 0.8111], ["Al", 0.7168, 0.4095, 0.9361], ["O", 0.5675, 0.45, 0.9578], ["N", 0.0641, 0.4752, 0.0362], ["O", 0.8119, 0.9715, 0.6413], ["Hf", 0.2382, 0.9126, 0.5294], ["O", 0.5168, 0.6403, 0.0961], ["N", 0.0212, 0.8423, 0.8566], ["N", 0.5837, 0.4713, 0.2641], ["Hf", 0.2663, 0.1784, 0.4757], ["Al", 0.3631, 0.4616, 0.5606], ["O", 0.7213, 0.7857, 0.1429], ["O", 0.6806, 0.7397, 0.4248], ["Al", 0.6856, 0.8895, 0.0263], ["O", 0.5628, 0.9916, 0.0191], ["O", 0.5845, 0.1783, 0.6291], ["O", 0.7163, 0.0051, 0.4431], ["Al", 0.0596, 0.7926, 0.3048], ["Al", 0.9844, 0.2671, 0.5252], ["Hf", 0.0429, 0.7405, 0.6824], ["Al", 0.044, 0.7742, 0.0017], ["Al", 0.8004, 0.1012, 0.5438], ["Al", 0.6726, 0.0998, 0.3192], ["N", 0.465, 0.7517, 0.3257], ["N", 0.3498, 0.8178, 0.8478], ["N", 0.2972, 0.5315, 0.2018], ["Hf", 0.4692, 0.4552, 0.1122], ["Al", 0.1625, 0.1188, 0.0819], ["O", 0.4127, 0.6236, 0.5132], ["N", 0.4631, 0.0827, 0.8174], ["Hf", 0.6837, 0.6708, 0.7878], ["N", 0.9522, 0.8881, 0.3882], ["N", 0.6479, 0.2514, 0.3871], ["O", 0.215, 0.7321, 0.6053], ["O", 0.9546, 0.2271, 0.0089], ["Al", 0.1425, 0.5856, 0.1401], ["Hf", 0.7517, 0.3626, 0.2668], ["O", 0.922, 0.6649, 0.0005], ["O", 0.497, 0.3985, 0.5042], ["O", 0.183, 0.7018, 0.0348], ["Hf", 0.4803, 0.0276, 0.6459], ["O", 0.1031, 0.9246, 0.6584], ["O", 0.9568, 0.0664, 0.8156], ["Hf", 0.3804, 0.9717, 0.9495], ["Hf", 0.3908, 0.7066, 0.6987], ["O", 0.3706, 0.0211, 0.4176], ["O", 0.7893, 0.5346, 0.8625], ["O", 0.8191, 0.6093, 0.2608], ["O", 0.1448, 0.0441, 0.4388], ["N", 0.3041, 0.0727, 0.6328]]}, "structure_after_r2scan": {"lattice_angstrom": [[10.787, -0.259, 0.113], [-0.259, 11.239, -0.16], [0.113, -0.16, 10.908]], "sites_fractional": [["O", 0.846, 0.7486, 0.7033], ["O", 0.5646, 0.0205, 0.2369], ["O", 0.1095, 0.2636, 0.4127], ["N", 0.5146, 0.2658, 0.1069], ["Al", 0.8997, 0.1035, 0.1062], ["Al", 0.8664, 0.7108, 0.1502], ["Al", 0.5283, 0.7494, 0.4899], ["Hf", 0.1227, 0.4116, 0.7006], ["N", 0.2295, 0.2766, 0.1092], ["O", 0.4276, 0.8611, 0.5752], ["N", 0.7074, 0.2427, 0.8854], ["Hf", 0.6701, 0.3571, 0.5682], ["Hf", 0.952, 0.538, 0.4058], ["O", 0.318, 0.0558, 0.138], ["O", 0.1934, 0.3251, 0.8441], ["Hf", 0.8405, 0.9013, 0.819], ["Al", 0.0071, 0.0369, 0.3471], ["O", 0.489, 0.6319, 0.8402], ["O", 0.785, 0.4499, 0.4426], ["Al", 0.5641, 0.2136, 0.7953], ["O", 0.9619, 0.3879, 0.2621], ["Al", 0.4628, 0.468, 0.8237], ["O", 0.0566, 0.2352, 0.6653], ["Al", 0.5031, 0.3512, 0.3594], ["O", 0.3408, 0.4919, 0.9614], ["N", 0.3514, 0.2747, 0.3271], ["Al", 0.9544, 0.3596, 0.0958], ["O", 0.3958, 0.8447, 0.0892], ["O", 0.2448, 0.4839, 0.4395], ["N", 0.0904, 0.6311, 0.2978], ["O", 0.0106, 0.4294, 0.5432], ["O", 0.2748, 0.3217, 0.6069], ["N", 0.8169, 0.2454, 0.6242], ["Al", 0.3705, 0.2057, 0.1707], ["O", 0.0014, 0.8118, 0.1566], ["O", 0.6099, 0.4668, 0.7134], ["N", 0.6984, 0.8005, 0.8923], ["O", 0.9092, 0.1288, 0.4416], ["O", 0.7976, 0.4036, 0.0782], ["Hf", 0.8978, 0.2266, 0.7997], ["Hf", 0.4107, 0.9221, 0.2613], ["Hf", 0.6443, 0.153, 0.0529], ["O", 0.4382, 0.3088, 0.8145], ["Hf", 0.3742, 0.6924, 0.9903], ["O", 0.326, 0.5227, 0.7093], ["O", 0.8078, 0.9957, 0.0121], ["O", 0.0708, 0.5862, 0.7833], ["N", 0.7688, 0.1753, 0.1958], ["Hf", 0.8311, 0.8145, 0.5139], ["N", 0.0388, 0.0689, 0.1841], ["Hf", 0.6183, 0.6624, 0.2523], ["Al", 0.9626, 0.5318, 0.9066], ["Hf", 0.2964, 0.188, 0.7762], ["O", 0.9664, 0.3908, 0.8192], ["N", 0.2123, 0.0655, 0.9099], ["O", 0.5824, 0.7247, 0.6461], ["O", 0.9571, 0.6777, 0.5256], ["Hf", 0.2929, 0.6438, 0.3578], ["Al", 0.2086, 0.3882, 0.9898], ["O", 0.2283, 0.8295, 0.347], ["Hf", 0.1946, 0.3701, 0.2862], ["Al", 0.0938, 0.9832, 0.8144], ["Al", 0.7202, 0.4078, 0.9346], ["O", 0.572, 0.4561, 0.9534], ["N", 0.0691, 0.4682, 0.0351], ["O", 0.8018, 0.9596, 0.6371], ["Hf", 0.2349, 0.9166, 0.5294], ["O", 0.5164, 0.6368, 0.0985], ["N", 0.0192, 0.8403, 0.8645], ["N", 0.58, 0.4747, 0.2629], ["Hf", 0.2602, 0.1819, 0.4736], ["Al", 0.3578, 0.4679, 0.5562], ["O", 0.725, 0.7865, 0.1492], ["O", 0.683, 0.7441, 0.4261], ["Al", 0.6816, 0.8856, 0.0332], ["O", 0.567, 0.9916, 0.0024], ["O", 0.5727, 0.2055, 0.6318], ["O", 0.6578, 0.0375, 0.4714], ["Al", 0.0652, 0.7951, 0.3046], ["Al", 0.9749, 0.2636, 0.5258], ["Hf", 0.0489, 0.7339, 0.6924], ["Al", 0.0514, 0.7711, 0.0052], ["Al", 0.7901, 0.0941, 0.5532], ["Al", 0.663, 0.1154, 0.3267], ["N", 0.4666, 0.758, 0.3256], ["N", 0.3417, 0.8125, 0.8489], ["N", 0.293, 0.5267, 0.203], ["Hf", 0.4674, 0.4519, 0.108], ["Al", 0.1662, 0.1139, 0.08], ["O", 0.4131, 0.6263, 0.5102], ["N", 0.4638, 0.0742, 0.7978], ["Hf", 0.6809, 0.6529, 0.7845], ["N", 0.952, 0.8818, 0.3923], ["N", 0.6385, 0.2664, 0.3855], ["O", 0.2149, 0.7339, 0.5983], ["O", 0.9528, 0.2237, 0.0079], ["Al", 0.1418, 0.5819, 0.1405], ["Hf", 0.7478, 0.3719, 0.2683], ["O", 0.9334, 0.6549, 0.0126], ["O", 0.4953, 0.4084, 0.5083], ["O", 0.1875, 0.6976, 0.0382], ["Hf", 0.487, 0.0407, 0.6004], ["O", 0.0987, 0.9187, 0.6606], ["O", 0.9531, 0.0605, 0.8138], ["Hf", 0.3832, 0.9688, 0.9393], ["Hf", 0.3901, 0.7091, 0.6986], ["O", 0.3874, 0.0304, 0.4215], ["O", 0.798, 0.5326, 0.8637], ["O", 0.8207, 0.6083, 0.264], ["O", 0.1465, 0.0394, 0.4326], ["N", 0.2989, 0.0774, 0.624]]}, "run_times": ["r²SCAN and HSE06 on the channel's crystal in our DFT code (4 atoms): 11 s on 16 vCPUs (Intel Xeon).", "melt, quench and vibrations of the glass with PET-MAD, 6 runs (111 atoms): 2,237 to 5,123 s each on 4 vCPUs (AMD EPYC).", "r²SCAN relaxation of the glass in our DFT code, 6 runs (111 atoms): 168 to 415 s each on 16 vCPUs (AMD EPYC, Intel Xeon).", "levels of the glass in our DFT code, once with HSE06 and twice with dielectric-dependent PBE0, 6 runs (111 atoms): 306 to 1,129 s each on 16 vCPUs (AMD EPYC, Intel Xeon).", "melt and quench of the insulator on the channel with PET-MAD, 10 runs (297 atoms): 852 to 1,817 s each on 16 vCPUs (AMD EPYC, Intel Xeon).", "r²SCAN relaxation of the stack in our DFT code, 10 runs (387 atoms): 419 to 1,019 s each on 16 vCPUs (AMD EPYC, Intel Xeon)."]}